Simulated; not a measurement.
{"formula": "LiIrPbH6", "space_group": "F-43m", "property": "refractive index and optical absorption", "method": {"name": "r²SCAN by independent particles, moved to HSE06's gap, without excitons, local fields, phonons or spin–orbit coupling", "program": "dft", "known_error": "In our tests on 54 crystals with direct gaps over 1.2 eV, it missed the refractive index measured below the gap by 3% on average, while Abbe numbers were about a quarter too high, and absorption near the edge was often only half the measured."}, "notes": ["If p, d or f levels of Ir and Pb form a band edge, spin–orbit coupling mixes them, which can brighten a weak or forbidden transition, though not one that parity forbids.", "If this gap lies between the filled and the empty d levels of Ir, excitations within that shell can absorb light far below it.", "The onsets share the error of HSE06's gap. In our tests on nine compounds of Pd, Pt or Ir without moments, none an oxide, fluoride or chloride, HSE06 missed the measured gap by 0.3 eV on average, either way.", "The remaining notes are on the crystal's structure and ground state.", "The gap in r²SCAN is typically 20 to 30% too narrow, by our tests."], "structure": {"cell": {"a": 7.306}, "sites": [["Li", "4a", 0, 0, 0], ["Ir", "4c", 0.25, 0.25, 0.25], ["Pb", "4b", 0.5, 0.5, 0.5], ["H", "24g", 0.0212, 0.25, 0.25]], "relaxed_in": "r²SCAN", "starting_structure": "a calculated one, made by putting other elements into a structure from the Materials Project or the Crystallography Open Database and relaxing it with the learned potential PET-OMat"}, "values": {"refractive_index_at_long_wavelengths": 2.32, "electronic_permittivity": 5.39, "refractive_index_at_589_nm": 2.43, "abbe_number": 16, "onset_of_direct_absorption_at_1_per_μm_eV": 2.86, "onset_above_band_gap_eV": 0.06, "onset_of_direct_absorption_at_10_per_μm_eV": 4.5, "direct_absorption_at_589_nm_per_μm": 0, "efficiency_of_an_ideal_solar_cell_0.5_μm_thick_by_direct_absorption_percent": 5.8}, "ground_state": {"method": "r²SCAN", "program": "dft", "energy_above_hull_meV_per_atom": 11, "magnetic_order": "none"}, "notes_on_the_results": {"notes": ["Every transition is moved up by 0.61 eV, which makes the least direct gap 2.80 eV, as in HSE06. That is also its band gap.", "The transition across r²SCAN's least direct gap, at X, is weak: its Kane energy 2|p|²/m is 0.33 eV, as a mean over polarisations. The first transition at that point whose mean Kane energy is 1 eV or more lies 2.46 eV higher.", "Up to 10 eV, the mean ε₂, smoothed by 0.1 eV, has peaks of 12 at 6.0 eV, 12 at 6.5 eV and 8.0 at 7.8 eV.", "Sunlight (AM1.5G) offers 3.1 mA/cm² above the band gap of 2.80 eV, of which a film 500 nm thick on a mirror, with no reflection at its front, absorbs 2.6. With only the radiative loss of a perfect absorber with that gap, a film's efficiency would be 5.8%."]}, "run_times": {"this_property": ["HSE06 single point with band energies, 2 runs (9 atoms, 5×5×5 k-mesh): 9 s (bands at 2 k-points) and 11 s (bands at 1 k-point) on 16 vCPUs (Intel Xeon).", "r²SCAN single point with independent-particle optics (9 atoms, 6×6×6 k-mesh, 49 bands, k·p interpolation between the k-points): 9 s on 4 vCPUs (AMD EPYC).", "r²SCAN single point with independent-particle optics (9 atoms, 6×6×6 k-mesh, 1 k-point for the optics, 18 empty bands): 3 s on 4 vCPUs (AMD EPYC).", "Together these used 6.1 vCPU-minutes."]}}